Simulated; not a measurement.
{"formula": "Cr4ZnGeN2", "space_group": "P-6m2", "property": "Bader charges", "method": {"name": "r²SCAN, with Bader's analysis of the density", "program": "our DFT code", "known_error": "In our tests on over 100 crystals, our DFT code's and VASP's mean charges of an element differed by 0.01 e in the median, and by about 0.3 e at most, in perchlorates, where our DFT code's match a calculation with all the electrons."}, "notes": ["Sites are numbered by element in the order of the structure's list, and are given only where an element's atoms differ by 0.05 e or more.", "A Bader charge is not an oxidation state: in a salt it's usually smaller, and in an alloy it also counts how the atoms share the space.", "Our own script averages the atoms' charges, and gives any maximum of the density on a bond between two like atoms of a non-metal or metalloid to those atoms.", "Electrons between the atoms, as in an electride, count as an atom's unless the density has a maximum there.", "The remaining notes are on the crystal's structure and ground state.", "r²SCAN can give a metal moments that are too large, or that the real one lacks, and can choose the wrong order."], "caution": "The crystal's structure or ground state is in some doubt; see the notes after the results.", "values": {"mean_charges_e": {"Cr": 1.07, "Zn": -0.4, "Ge": -0.68, "N": -1.59}, "charges_of_unlike_sites_e": {"Cr1": 1.14, "Cr2": 1.0}, "mean_basin_volumes_Å3": {"Cr": 10.0, "Zn": 16.7, "Ge": 17.3, "N": 9.9}}, "structure": {"cell": {"a": 2.901, "c": 12.865}, "sites": [["Cr", "2g", 0, 0, 0.3465], ["Cr", "2h", "1/3", "2/3", 0.1671], ["Zn", "1a", 0, 0, 0], ["Ge", "1d", "1/3", "2/3", 0.5], ["N", "2i", "2/3", "1/3", 0.255]], "relaxed_in": "r²SCAN", "starting_structure": "a calculated one from the Open Quantum Materials Database"}, "ground_state": {"method": "r²SCAN", "program": "our DFT code", "energy_above_hull_meV_per_atom": 102, "magnetic_order": "antiferromagnetic"}, "notes_on_the_results": {"notes": ["The remaining notes are on the crystal's structure and ground state.", "In its magnetic order, a distortion strains the crystal by up to 2.3% and shifts atoms by up to 0.10 Å, which is averaged out in the structure that is given."]}, "run_times": {"this_property": ["Our DFT code, r²SCAN single point with Bader charges (16 atoms, 468 k-points, spin-polarised): 80 s on 16 vCPUs (Intel Xeon)."]}}